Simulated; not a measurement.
{"film": "amorphous In–Ga–Zn oxide (In:Ga:Zn = 4:2:3)", "defect": "one added H", "method": "Plane-wave PAW DFT in VASP 6.6.1, with the potentials In_d, Ga_d_GW, Zn, O and H, at 450 eV, in a periodic amorphous cell of about 72 metal atoms, made self-consistent at the one k-point (¼, ¼, ¼). Each run begins with a rough one in PBEsol, which in a charged cell gives a BRMIX warning, as it starts from neutral atoms. Every run is a single point at a structure that r²SCAN relaxed in our DFT code, in a cell that a learned potential had quenched. A defect's structure is a minimum from a search about one site. It needn't be the lowest there, nor its charge the stable one. The cell has one defect for about 100 O, and a uniform background cancels any charge. Its O are matched to the perfect film's by the least movement, which also names any vacant site, and a distance from the defect is from the nearest of that site and its H. r²SCAN and LAK are meta-GGAs, and HSE06 is a screened hybrid. A quadrupole coupling, as NMR sees it, is C_Q = eQV_zz/h, where V_zz is the largest principal value in size of the electric field gradient at the nucleus, with the atoms at rest and no spin. η is that tensor's asymmetry, from 0 to 1, and near 1 the sign of C_Q means little. Q is 2.85783 for ²H, −25.58 for ¹⁷O, 772 for ¹¹⁵In, 107 for ⁷¹Ga and 122 for ⁶⁷Zn, in mb (Pyykkö, Mol. Phys. 116, 1328, 2018), the last good to 8%. The cores are frozen, so their polarisation is left out. The atoms described are any H, any hydroxyl's O, the nearest metal to any H on metal and, where electrons are trapped, the nearby metal or pair of metals whose spheres gain most s electrons in r²SCAN. Beside an H, those must also match the metals that hold the electrons in our DFT code. If that leaves no O or no metal, the most changed one is added, which is that within 4 Å whose 1s level the defect moves most, up or down. In, Ga and Zn count as bonded to O within 2.65, 2.35 and 2.5 Å, and to H within 2.45, 2.2 and 2.25, and H to O within 1.3.", "film's_making": "The film is modelled by 6 cubic, periodic and stoichiometric cells of 168 atoms, with no surface and no hydrogen of their own. A learned potential cooled each from a melt, at 10 K/ps from 1,900 to 700 K, at no pressure. 2 more of this film's cells were dropped for beginning to crystallise. r²SCAN relaxed the cells to zero pressure, though a cube keeps a shear stress of about 1 GPa, and aged them: it put a vacancy (neutral, and +2) or a proton at each O, or a hydride beside each metal atom, relaxed, undid that and relaxed again, and kept any form that was over 0.04 eV lower with no O–O or metal–metal bond. A wider search can still find lower ones. A sputtered or ALD film isn't made so, and its structure may differ.", "known_errors": "Against PySCF's r²SCAN with all electrons in 11 small molecules, the gradients at In, Ga and Zn were on average 10 to 12% too small with the usual potentials, and 2 to 4% with semicore ones, which free the next s and p shells. With either they were about 4% too small at O, and 3% too large at H. In four cells of amorphous InGaZnO₄, semicore potentials raised In's by 10%, Ga's by 9% and Zn's by 4%. No value here is corrected for that. In five defects' cells with the usual potentials, a cutoff of 600 eV or four k-points moved an element's in r²SCAN by under 1% on average. No larger cell was tried, and no second code has repeated a film.", "lab_check": "Against seven measured couplings of Zn, Ga and O in crystalline oxides and hydroxides, r²SCAN's median miss was 20%, which misses our bar of 15%, LAK's 20% and HSE06's 18%. r²SCAN's were 20 to 26% too small at three Ga, 43% at the one Zn, and up to 17% too large at three O. With semicore potentials, which we tried afterwards, its median miss was 18%. We found none at In or H, or in a film.", "series": "Quadrupole couplings: added H atoms in amorphous In–Ga–Zn oxide (In:Ga:Zn = 4:2:3)", "cell": {"name": "cell 2, site 113", "atoms_with_no_defect": "In32 Ga16 Zn24 O96", "side_Å": 12.93, "film's_density_g/cm³": 6.04}, "charge": "−1", "hydrogen_is": "H on metal", "atoms_within_4_Å_of_the_defect_or_described_below,_by_their_numbers_in_this_cell,_xyz_in_Å": "H 168: 0.00 0.00 0.00; In 15: 0.04 -1.80 -0.46; In 14: -0.18 1.03 -1.84; O 95: -1.13 2.13 -0.40; O 113: 0.25 -0.90 -2.46; O 110: -0.20 -2.15 1.66; O 87: 2.20 -1.73 -0.46; In 17: 0.52 -0.63 2.84; O 142: -2.20 -1.86 -0.74; O 108: 0.51 1.47 2.61; O 109: 1.89 1.66 -1.80; Zn 48: 0.06 3.32 0.38; Ga 37: -3.47 -0.89 0.12; O 136: 3.30 1.12 0.94; O 97: -3.03 -1.05 1.90; In 9: 3.64 -0.93 0.82; O 101: 2.52 -1.42 2.60; O 88: -1.95 1.12 -3.20; Zn 69: -2.98 2.51 -0.40; Ga 45: -1.03 2.43 2.95; O 122: -3.86 0.77 -0.65", "about_this_form": ["This form came from a search for H on metal, which usually isn't the lowest at this charge: in r²SCAN a hydroxyl beside a metal–metal bond is often lower."], "nuclei": [{"nucleus": "²H of atom 168", "is": "an H on metal", "neighbours_(and_how_many_O_each_metal_has)": "In at 1.86 Å (5 O), In at 2.12 Å (5 O); nearest O at 2.44 and 2.62 Å", "C_Q_MHz": {"r²SCAN": 0.033, "LAK": 0.035, "HSE06": 0.034}, "η": {"r²SCAN": 0.83, "LAK": 0.83, "HSE06": 0.85}}, {"nucleus": "¹⁷O of atom 95", "is": "the most changed O within 4 Å", "neighbours_(and_how_many_O_each_metal_has)": "Zn at 1.86 Å (4 O), Zn at 1.88 Å (4 O), In at 2.05 Å (5 O)", "from_the_defect_Å": 2.45, "in_the_perfect_film": "Zn at 1.89 Å (4 O), Zn at 1.94 Å (4 O), In at 2.04 Å (5 O)", "moved_from_there_Å": 0.33, "in_the_perfect_film_in_r²SCAN": {"C_Q_MHz": 3.92, "η": 0.57}, "C_Q_MHz": {"r²SCAN": 5.12, "LAK": 4.83, "HSE06": 5.36}, "η": {"r²SCAN": 0.33, "LAK": 0.32, "HSE06": 0.34}}, {"nucleus": "¹¹⁵In of atom 15", "is": "the nearest metal to an H on metal", "neighbours": "O at 2.16, 2.17, 2.20, 2.25 and 2.26 Å; H at 1.86 Å; nearest metal In at 3.16 Å", "from_the_defect_Å": 1.86, "in_the_perfect_film": "O at 2.07, 2.10, 2.14, 2.18 and 2.23 Å; nearest metal Ga at 3.13 Å", "moved_from_there_Å": 0.21, "in_the_perfect_film_in_r²SCAN": {"C_Q_MHz": -162, "η": 0.98}, "C_Q_MHz": {"r²SCAN": 86, "LAK": 87, "HSE06": 92}, "η": {"r²SCAN": 0.92, "LAK": 0.97, "HSE06": 0.96}}], "other_atoms_within_4_Å": {"columns": "the atom (and its neighbours), its distance from the defect in Å, C_Q in MHz in the perfect film in r²SCAN, the same here in r²SCAN, LAK and HSE06, and η here in r²SCAN", "rows": ["In 14 (5 O and 1 H, was 5 O) 2.12 -158 -261 -260 -278 0.42", "O 113 (In3) 2.63 5.77 4.56 4.20 4.81 0.25", "O 110 (In3) 2.73 6.24 5.05 4.71 5.28 0.48", "O 87 (In2Ga) 2.84 6.28 6.07 5.67 6.32 0.49", "In 17 (5 O) 2.96 215 205 203 216 0.77", "O 142 (InGaZn) 2.97 4.76 4.64 4.35 4.84 0.94", "O 108 (In2Ga) 3.04 -5.26 5.44 5.09 5.70 0.94", "O 109 (In3) 3.10 5.34 5.05 4.61 5.37 0.17", "Zn 48 (4 O) 3.34 -32.6 -33.5 -33.8 -35.2 0.73", "Ga 37 (4 O) 3.58 21.2 22.5 22.4 23.4 0.44", "O 136 (In3) 3.61 5.67 5.79 5.29 6.12 0.11", "O 97 (InGa2) 3.72 4.55 5.03 4.70 5.23 0.26", "In 9 (5 O) 3.85 -91 83 83 90 0.95", "O 101 (In2Zn2) 3.89 2.09 1.96 -1.89 2.08 0.97", "O 88 (In2Ga) 3.91 4.20 4.61 4.27 4.87 0.79", "Zn 69 (4 O) 3.91 30.0 32.9 33.5 33.1 0.31", "Ga 45 (4 O) 3.96 -15.4 -14.9 -15.0 -15.6 0.69", "O 122 (In2GaZn) 3.98 -2.45 -2.66 -2.52 -2.70 0.81"]}, "run_times": ["r²SCAN ground state, with core levels and field gradients, in VASP, 2 runs (168 to 169 atoms): 508 to 581 s each on 16 vCPUs (Intel Xeon).", "LAK ground state, with core levels and field gradients, in VASP (169 atoms): 792 s on 16 vCPUs (Intel Xeon).", "HSE06 ground state, with core levels and field gradients, in VASP (169 atoms): 3,162 s on 16 vCPUs (AMD EPYC)."]}